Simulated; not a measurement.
{"formula": "ZrCrAs2", "space_group": "P-3m1", "property": "magnetic ground state among collinear orders", "method": {"name": "r²SCAN", "program": "dft", "known_error": "On metals of V to Ni other than oxides and halides in our tests, it told rightly whether a magnet has a net moment or is an antiferromagnet in 82 of 96, made strong magnets' net moments 14% too large on average, and gave moments to 13 of 22 that have no magnetic order. Its competing phases and elements may have used any of our builds. Put on one zero, their energies agreed within 0.13 meV per atom in nine of ten, but about one magnetic run in fifty ended in another state."}, "notes": ["The moments are spins alone, and a site's is that within a sphere whose radius is about 0.4 of its atom's shortest bond.", "r²SCAN puts the magnetic metals Cr, Fe and Co too low in energy beside many of their compounds, so one that has been made can seem unstable, most of all where that element is among its competing phases.", "Plain r²SCAN's moments in the antiferromagnetic metals that we tested were about right where the measured ones are large, but 1 to 2 μB too high where those are about 2 μB or less. Plain r²SCAN also gives moments, small or large, to many metals that have no magnetic order."], "caution": "Some of these results are doubtful; see the notes after them.", "values": {"magnetic_order": "antiferromagnetic", "kind_of_order_is_decided_in_this_method": true, "net_moment_μB_per_formula_unit": 0.0, "site_moments_μB": {"Cr": [3.01, -3.01], "As": [0.08, -0.08]}, "list_of_orders": [{"order": "the ground state's order (spins opposed in none of the Cr–Cr pairs at 3.73 Å, all at 6.25 Å and none at 6.45 Å)", "energy_meV_per_magnetic_atom": -22}, {"order": "parallel spins", "energy_meV_per_magnetic_atom": 0}, {"order": "spins opposed in 2/3 of the Cr–Cr pairs at 3.73 Å, all at 6.25 Å and 1/3 at 6.45 Å", "energy_meV_per_magnetic_atom": 54}, {"order": "spins opposed in 2/3 of the Cr–Cr pairs at 3.73 Å, none at 6.25 Å and 2/3 at 6.45 Å", "energy_meV_per_magnetic_atom": 56}]}, "structure": {"cell": {"a": 3.721, "c": 6.263}, "sites": [["Zr", "1a", 0, 0, 0], ["Cr", "1b", 0, 0, 0.5], ["As", "2d", "1/3", "2/3", 0.2752]], "relaxed_in": "r²SCAN", "starting_structure": "a calculated one, made by putting other elements into a structure from the Materials Project or the Crystallography Open Database and relaxing it with the learned potential PET-OMat"}, "ground_state": {"method": "r²SCAN", "program": "dft", "energy_above_hull_meV_per_atom": 15}, "notes_on_the_results": {"notes": ["By their coarse meshes of k-points, the list's energies can be several meV off.", "Spins are parallel out to 3.72 Å, and opposed in all of the Cr–Cr pairs at 6.26 Å and in none at 6.44 Å. The spins form alternating (001) layers, 6.3 Å apart.", "This is the lowest state found from seven collinear starts. The list's distances and energies, per Cr, are from rougher runs with fewer k-points, on the structure relaxed from parallel spins. With the two compared states relaxed and with the full k-points, this state lies 18.2 meV per Cr below parallel spins. The list leaves out further states, from +56 up."]}}